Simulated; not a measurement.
{"formula": "Sr5Al2Sb6", "space_group": "Pbam", "property": "electric field gradients and quadrupole couplings", "method": {"name": "r²SCAN+rVV10", "program": "dft", "known_error": "In our tests on 74 crystals, 83 quadrupole couplings of various elements lay typically 10% from the measured ones, and within 25% four times in five, though small ones can be far off."}, "notes": ["The gradients are for atoms at rest. Vzz is the tensor's principal value of largest size. A coupling is the size of eQVzz/h, for the isotope's tabulated quadrupole moment Q (Stone, IAEA, INDC(NDS)-0833, 2021). A site's number counts its element's sites in the structure's order.", "Spin–orbit coupling is left out, which can move the gradients at and beside Sb. In our tests it moved some heavy elements' by next to nothing, and Bi's in Bi₂Se₃ by over half."], "caution": "Some of these results are doubtful; see the notes after them.", "structure": {"cell": {"a": 12.692, "b": 14.584, "c": 4.573}, "sites": [["Sr", "2a", 0, 0, 0], ["Sr", "4g", 0.0906, 0.2498, 0], ["Sr", "4g", 0.1726, 0.5139, 0], ["Al", "4h", 0.1728, 0.709, 0.5], ["Sb", "4g", 0.1614, 0.8141, 0], ["Sb", "4h", 0.0138, 0.4024, 0.5], ["Sb", "4h", 0.1596, 0.0958, 0.5]], "relaxed_in": "r²SCAN+rVV10", "starting_structure": "a calculated one from the Alexandria database"}, "values": {"sites": {"Sr1": {"Vzz_1e21_V_per_m2": -2.08, "asymmetry": 0.78, "isotope": "87Sr", "quadrupole_coupling_size_MHz": 15.3, "highest_NQR_line_MHz": 2.43}, "Sr2": {"Vzz_1e21_V_per_m2": -1.44, "asymmetry": 0.98, "isotope": "87Sr", "quadrupole_coupling_size_MHz": 10.6, "highest_NQR_line_MHz": 1.63}, "Sr3": {"Vzz_1e21_V_per_m2": 3.68, "asymmetry": 0.39, "isotope": "87Sr", "quadrupole_coupling_size_MHz": 27.1, "highest_NQR_line_MHz": 4.46}, "Al": {"Vzz_1e21_V_per_m2": 1.72, "asymmetry": 0.06, "isotope": "27Al", "quadrupole_coupling_size_MHz": 6.08, "highest_NQR_line_MHz": 1.82}, "Sb1": {"Vzz_1e21_V_per_m2": -25.3, "asymmetry": 0.56, "Vzz_axis": "at 84° to its shortest bond (to Al)", "isotope": "121Sb", "quadrupole_coupling_size_MHz": 332, "highest_NQR_line_MHz": 94.5}, "Sb2": {"Vzz_1e21_V_per_m2": 41.8, "asymmetry": 0.59, "Vzz_axis": "along b (towards a neighbouring Sb)", "isotope": "121Sb", "quadrupole_coupling_size_MHz": 549, "highest_NQR_line_MHz": 155}, "Sb3": {"Vzz_1e21_V_per_m2": 18.5, "asymmetry": 0.43, "Vzz_axis": "towards a neighbouring Al", "isotope": "121Sb", "quadrupole_coupling_size_MHz": 243, "highest_NQR_line_MHz": 70.6}}}, "ground_state": {"method": "r²SCAN+rVV10", "program": "dft", "energy_above_hull_meV_per_atom": 0, "magnetic_order": "none"}, "notes_on_the_results": {"notes": ["By Löwdin's projections, Sb1's p orbital along the axis of Vzz holds 1.45 electrons, and the two across it 1.16 each on average; Sb2's p orbital along the axis of Vzz holds 0.93 electrons, and the two across it 1.38 each on average; Sb3's p orbital along the axis of Vzz holds 1.16 electrons, and the two across it 1.39 each on average. These counts move charge from anions to cations, so they compare only between sites with like neighbours, and to about 0.03 electron. In our tests such counts followed large changes of a gradient, but not always those of about 10%.", "Where the asymmetry is near 1, Vzz's sign and axis say little.", "The remaining notes are on the crystal's structure and ground state.", "The ground state's band edges weren't searched for again with spin–orbit coupling, so its gap with that may be too wide.", "In r²SCAN+rVV10, a gap as narrow as this crystal's is often half the real one, or less."]}, "run_times": {"this_property": ["r²SCAN+rVV10 single point with electric field gradients (26 atoms, 60 k-points): 28 s on 16 vCPUs (Intel Xeon).", "r²SCAN+rVV10 single point (26 atoms, 60 k-points): 31 s on 16 vCPUs (Intel Xeon).", "Together these used 16 vCPU-minutes."]}}